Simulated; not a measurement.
{"formula": "NaBiF6", "space_group": "R-3", "property": "elastic stiffness", "method": {"name": "r²SCAN, from the stresses under strains of about 1% with the atoms relaxed, at 0 K", "program": "dft", "known_error": "In our tests of r²SCAN on semiconductors and insulators without moments, the bulk modulus was typically 6% from the measured one (167 crystals), and the shear modulus 4%, mostly too high (57)."}, "notes": ["The constants are the independent ones, in Voigt's notation, with x along a and y in the plane of a and b.", "The first three moduli are a polycrystal's, as Hill's means of Reuss's and Voigt's bounds, and they give the sound speeds and the Debye temperature. The hydrostatic bulk modulus is a single crystal's, in the limit of zero pressure. The minimum conductivity is Cahill's estimate of what vibrations alone would carry in the same solid fully disordered, at high temperature, and isn't the crystal's.", "An elastically stable crystal can still have unstable vibrations.", "The values leave out spin–orbit coupling.", "The remaining notes are on the crystal's structure and ground state.", "The gap of a halide in r²SCAN is typically 25 to 35% too narrow, by our tests."], "caution": "Some of these results are doubtful; see the notes after them.", "values": {"bulk_modulus_GPa": 11.3, "shear_modulus_GPa": 9.3, "young_modulus_GPa": 21.8, "poisson_ratio": 0.18, "elastically_stable": true, "elastic_constants_GPa": {"C11": 20.2, "C12": -0.1, "C13": 11.0, "C33": 28.2, "C44": 17.8, "C14": -8.2, "C15": -4.0}, "density_g_per_cm3": 4.59, "hydrostatic_bulk_modulus_GPa": 10.0, "bulk_modulus_bounds_GPa": [10.0, 12.5], "shear_modulus_bounds_GPa": [6.3, 12.3], "universal_anisotropy_index": 5.0, "bulk_over_shear_modulus": 1.22, "young_moduli_along_x_y_z_GPa": [11.2, 11.2, 16.2], "linear_compressibilities_along_x_y_z_per_TPa": [53.0, 53.0, -5.85], "longitudinal_sound_speed_km_per_s": 2.27, "transverse_sound_speed_km_per_s": 1.42, "mean_sound_speed_km_per_s": 1.56, "debye_temperature_K": 186, "minimum_lattice_thermal_conductivity_W_per_m_K": 0.45}, "structure": {"cell": {"a": 5.311, "c": 15.367}, "sites": [["Na", "3a", 0, 0, 0], ["Bi", "3b", 0, 0, 0.5], ["F", "18f", 0.0118, 0.3121, 0.5761]], "relaxed_in": "r²SCAN", "starting_structure": "a calculated one from the Materials Project"}, "ground_state": {"method": "r²SCAN", "program": "dft", "energy_above_hull_meV_per_atom": 0, "magnetic_order": "none"}, "notes_on_the_results": {"notes": ["The crystal is so anisotropic that its polycrystal's shear modulus, and what follows from that, is only a rough guide."]}, "run_times": {"this_property": ["r²SCAN relaxation in a fixed cell for the elastic constants, 4 runs (8 atoms, 196 k-points, 4 steps): 12 to 15 s each on 16 vCPUs (AMD EPYC), summing to 51 s.", "r²SCAN relaxation in a fixed cell for the elastic constants (8 atoms, 196 k-points, 1 step): 10 s on 4 vCPUs (AMD EPYC).", "Together these used 14 vCPU-minutes."]}}